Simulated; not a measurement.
{"formula": "Yb2Ti2O7", "space_group": "Fd-3m", "property": "the elastic constants, and the bulk, shear and Young's moduli, in a hybrid", "method": {"name": "small strains in a hybrid, starting from the crystal as relaxed in B3LYP", "program": "dft", "run_in": "B3LYP", "as_run": ["The DFT code strained the relaxed crystal in B3LYP. Its stresses aren't corrected for its coarse k-mesh, since r²SCAN may not hold this insulator's state."], "in_general": "The crystal is strained slightly along each independent direction, in the hybrid that relaxed it and its own magnetic order. Each cell's atoms are relaxed on a coarse k-mesh, and r²SCAN's change of stress on a fine one corrects for that, except in a magnetic or correlated insulator, or where a strain nearly closes r²SCAN's gap. The moduli are Hill's means at 0 K. The DFT code relaxes the crystal and each strained cell's atoms, and gives the stresses. Our own scripts combine them and fit the constants."}, "caution": "Some of these results are doubtful; see the notes after them.", "values": {"bulk_modulus_in_GPa": 201, "shear_modulus_in_GPa": 108, "Young's_modulus_in_GPa": 276}, "structure": {"origin_choice": 2, "cell": {"a": 10.084}, "sites": [["Yb", "16c", 0, 0, 0], ["Ti", "16d", 0.5, 0.5, 0.5], ["O", "8a", 0.125, 0.125, 0.125], ["O", "48f", 0.4196, 0.125, 0.125]], "relaxed_in": "B3LYP", "starting_structure": "a measured one from the Crystallography Open Database"}, "notes_on_the_results": {"notes": ["The DFT code strained the relaxed crystal in B3LYP. Its stresses aren't corrected for its coarse k-mesh, since r²SCAN may not hold this insulator's state.", "Elastic constants in GPa (atoms relaxed under strains of about 1%): C₁₁ = 367, C₁₂ = 118, C₄₄ = 98.8.", "A polycrystal, by Hill's mean: bulk modulus 201 GPa, shear modulus 108 GPa, Young's modulus 276 GPa, Poisson's ratio 0.27."]}, "run_times": {"this_calculation": ["B3LYP relaxation in a fixed cell for the elastic constants, 3 runs (22 atoms, 3×3×3 k-mesh, spin-polarised): from 2.9 min (3 steps) to 26 min (6 steps) on 16 vCPUs, summing to 41 min."]}}